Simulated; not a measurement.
{"film": "amorphous TeO₂", "guest": "Ag", "charge": "+1", "method": "Plane-wave PAW DFT in our DFT code, at Γ, in fixed periodic cells with one added atom of the guest. Many starts were proposed by a learned potential, and r²SCAN found every structure here, with a cutoff of 330 eV, coarse grids and a held total spin. Energies are single points at those structures, with a free spin and the program's search for lower electronic states, in r²SCAN, r²SCAN+rVV10 and PBEsol at 570 eV, and in HSE06 and DD-PBE0 at 510 eV. (The cutoffs are smooth, and the program's warnings quote their upper ends, 10% higher.) Another method may prefer another site, spin or path than r²SCAN's. DD-PBE0 is PBE0 with 1/ε∞ of exact exchange, here 0.22. A full shell with a wide gap was tested for a magnetic state only in r²SCAN. There is no spin–orbit coupling, and no thermal or zero-point term. A cell's highest filled and lowest empty Kohn–Sham levels are given where they lie at the guest, shifted for its images, which can put them outside the gap.", "cells": "The film is modelled by 6 periodic cells, with no surface, which were chosen from 8 for a low energy and a wide gap. First the learned potential PET-MAD-S 1.6 quenched them from the melt at a median rate of about 50 K/ps, with springs to keep hot anions from pairing. r²SCAN, in an earlier build of our DFT code, then aged each by keeping whichever of over 100 local disturbances lowered it, and r²SCAN+rVV10 relaxed it to zero stress. This record uses 2 of them.", "check_against_measurements": "This film and charge haven't been checked. In the method's main check, which it missed, singly charged ions' barriers in SiO₂ and As₂Se₃ were about a quarter too low. Six looser comparisons were from 56% too low to 31% too high, and four disputed or doubtful measurements were missed by factors of 2 to 9.", "known_errors": "Cells' barriers scatter by a median 21% of their mean. A missed chain leaves a barrier too high, and a missed site too low. Searched twice as hard from another seed, 11 barriers under 2.8 eV moved by a mean of 7% (37% at worst). Higher ones are usually too high: 11 moved by a mean of 12% (39% at worst), mostly downwards. The RPA, at r²SCAN's structures, differed from 113 full shells' barriers by a mean of 4%, and VASP's r²SCAN from 14 barriers by 1%. In cells four times as large, 9 barriers at charge +1 moved by a mean of 1.4%, and 3 other saddles weren't found again. Real films have rarer and deeper traps, and other defects, than a few small cells do.", "film_alone": {"atoms_in_a_cell": {"O": 68, "Te": 34}, "density_g_per_cm3": 5.61, "r²SCAN_permittivity_at_Γ_as_a_median_of_three_cells": {"static": 24.56, "optical": 4.49}, "gap_at_Γ_eV": {"r²SCAN": 3.12, "r²SCAN+rVV10": 3.09, "PBEsol": 2.74, "HSE06": 3.91, "DD-PBE0": 4.42}}, "definitions": "A cell's barrier is the highest top on the lowest chain of hops found that takes the guest from its lowest site to a site at least 10 Å away, and counts from the lowest site. The search, in r²SCAN, pulled the guest from the low sites in many directions, ran elastic bands between some of them, converged the saddles that mattered, and relaxed to both sides of each. The other methods were run only at the first site and r²SCAN's one or two highest tops, so they can miss their own highest. It's that atom's own barrier, with no field and no other defect. The charge is the whole cell's, and the barrier has no correction for its images. The film's strain energy is that of its atoms as they stand, with the guest taken away, over the untouched film. Its lasting change compares the last site with the first, each emptied and relaxed. Two of the film's atoms count as bonded up to 0.33 Å over their covalent radii's sum, unless both are Si, Ge, B or P and they share two or more N, O or C neighbours. A bond is listed as broken or made only if their distance also changes by over 0.5 Å, and a metal's contacts with metals, Si or Ge aren't listed.", "this_charge's_mean_energy_over_the_stablest_at_mid-gap_eV": {"r²SCAN": 0.0, "HSE06": 0.0}, "mean_barrier_eV": {"r²SCAN": 1.02, "r²SCAN+rVV10": 1.02, "PBEsol": 0.88, "HSE06": 1.03, "DD-PBE0": 1.03}, "methods_spread_percent_of_r²SCAN's": 15, "methods_agree_on_the_cells'_order": false, "rates": {"about": "log₁₀ of the rate a second of such a move, from each method's mean barrier, with an assumed prefactor of 10¹³ a second, no field, and the film and the charge unchanged. An error of 0.2 eV is 1.5 powers of ten at 400 °C.", "100 °C": {"r²SCAN": -0.8, "r²SCAN+rVV10": -0.8, "PBEsol": 1.1, "HSE06": -0.9, "DD-PBE0": -0.9, "r²SCAN's_slowest_and_fastest_cells": [-1.4, -0.1]}, "400 °C": {"r²SCAN": 5.4, "r²SCAN+rVV10": 5.4, "PBEsol": 6.4, "HSE06": 5.3, "DD-PBE0": 5.3, "r²SCAN's_slowest_and_fastest_cells": [5.0, 5.7]}}, "by_cell": {"cell 1": {"search": "191 pulls and 8 bands met 28 sites and 17 converged saddles, in 4,313 force calls, of which the last 3,609 gained little or nothing.", "barrier_eV": {"r²SCAN": 1.07, "r²SCAN+rVV10": 1.09, "PBEsol": 0.88, "HSE06": 0.98, "DD-PBE0": 0.99, "RPA on r²SCAN's orbitals, at Γ only, with a screening cutoff of 400 eV": 1.11}, "r²SCAN": {"lowest_site": {"film's_bonds_changed": "none", "neighbours_Å": "O 2.29, O 2.33, O 2.50, O 2.57, O 2.63", "guest's_Bader_charge_e": 0.71, "cell's_moment_μB": 0, "highest_filled_level": {"over_the_film's_valence_edge_eV": 0.04, "share_on_the_guest": 0.39}, "film's_strain_energy_eV": 0.63, "atoms_within_3.6_Å_of_the_guest_xyz": "O 1.73 -0.35 1.45; O -1.51 0.17 -1.77; O 1.71 1.82 0.11; O -1.08 0.69 2.22; O -2.22 -1.25 0.67; Te -0.75 -1.42 -2.54; O 0.44 -2.69 1.32; O 2.43 0.01 -1.86; Te -2.11 2.32 -0.51; O 1.07 2.19 -2.44; Te -2.64 -0.46 2.34; O 1.03 2.28 2.59"}, "highest_top": {"distance_from_the_lowest_site_Å": 2.9, "film's_bonds_changed_since_then": "none", "neighbours_Å": "O 2.27, O 2.36, O 2.63, Te 2.72, Te 3.15", "guest's_Bader_charge_e": 0.64, "cell's_moment_μB": 0, "lowest_empty_level": {"over_the_film's_valence_edge_eV": 2.69, "share_on_the_guest": 0.21}, "film's_strain_energy_eV": 0.62, "atoms_within_3.6_Å_of_the_guest_xyz": "O 0.36 -0.08 2.24; O 2.24 -0.04 -0.75; O -2.28 0.58 -1.17; Te -0.88 1.79 -1.85; O -0.38 -0.27 -2.81; Te 2.58 -1.35 0.59; O -2.23 1.46 1.34; O -0.20 -2.72 1.24; Te -1.46 -0.59 2.72; Te -1.39 -2.77 -0.52; O 1.66 2.31 2.19"}, "hops": [{"top_eV": 1.07, "neighbours_at_the_top_Å": "O 2.27, O 2.36, O 2.63, Te 2.72, Te 3.15", "next_site_eV": 0.42, "neighbours_there_Å": "O 2.18, O 2.25, O 2.31, Te 2.73, Te 3.21, Te 3.32", "guest_moves_Å": 5.8, "film's_largest_move_Å": 0.4, "lesser_sites_passed": 2}, {"top_eV": 1.02, "neighbours_at_the_top_Å": "O 2.29, O 2.29, O 2.35, O 2.37, Te 2.73", "next_site_eV": 0.39, "neighbours_there_Å": "O 2.27, O 2.33, O 2.50, Te 2.82, Te 3.29, Te 3.40", "guest_moves_Å": 4.0, "film's_largest_move_Å": 0.5}, {"top_eV": 0.69, "neighbours_at_the_top_Å": "O 2.16, O 2.21, O 2.69, Te 2.94, Te 2.94", "next_site_eV": 0.59, "neighbours_there_Å": "O 2.05, O 2.09, Te 2.89", "guest_moves_Å": 3.4, "film's_largest_move_Å": 0.6}], "film's_bonds_changed_at_the_end": "none", "lasting_change_in_the_film_eV": 0.0}}, "cell 2": {"search": "236 pulls and 12 bands met 40 sites and 16 converged saddles, in 6,584 force calls, of which the last 3,638 gained little or nothing.", "barrier_eV": {"r²SCAN": 0.97, "r²SCAN+rVV10": 0.95, "PBEsol": 0.88, "HSE06": 1.08, "DD-PBE0": 1.07}, "r²SCAN": {"lowest_site": {"film's_bonds_changed": "none", "neighbours_Å": "O 2.30, O 2.32, O 2.41, O 2.42, Te 3.33", "guest's_Bader_charge_e": 0.67, "cell's_moment_μB": 0, "film's_strain_energy_eV": 0.47, "atoms_within_3.6_Å_of_the_guest_xyz": "O 0.32 -1.96 1.17; O -0.13 0.32 -2.30; O -1.06 1.94 0.96; O 2.11 -0.17 1.18; O 1.45 -2.06 -1.86; Te 0.58 2.06 -2.47; Te -3.29 -0.07 -0.53; Te -0.48 -1.84 -2.81; O -2.55 0.06 2.25; O -1.35 2.56 -1.81; Te 2.06 -2.04 1.98"}, "highest_top": {"distance_from_the_lowest_site_Å": 3.4, "film's_bonds_changed_since_then": {"broken": {"Te–O": 2}, "made": {"Te–O": 1}}, "neighbours_Å": "O 2.20, O 2.22, O 2.44, O 2.48, O 2.69, Te 2.84", "guest's_Bader_charge_e": 0.66, "cell's_moment_μB": 0, "film's_strain_energy_eV": 0.95, "atoms_within_3.6_Å_of_the_guest_xyz": "O 0.94 1.08 1.66; O -1.35 -1.76 -0.04; O 2.33 -0.69 0.16; O 0.56 -1.41 -1.96; O -2.38 0.63 -1.08; Te -1.62 2.32 -0.29; O -2.25 1.26 1.43; Te 2.58 1.37 0.87; Te 2.42 -1.42 -1.56; Te -3.23 -0.75 0.06; Te -0.57 -3.03 -1.25; O 2.34 0.33 -2.36; O 1.11 -3.31 -0.36"}, "hops": [{"top_eV": 0.97, "neighbours_at_the_top_Å": "O 2.20, O 2.22, O 2.44, O 2.48, O 2.69, Te 2.84", "next_site_eV": 0.35, "neighbours_there_Å": "O 2.30, O 2.34, O 2.39, O 2.42, Te 2.91, Te 3.08", "guest_moves_Å": 6.4, "film's_largest_move_Å": 1.5, "lesser_sites_passed": 1}, {"top_eV": 0.83, "neighbours_at_the_top_Å": "O 2.19, O 2.19, O 2.33, Te 2.58", "next_site_eV": 0.5, "neighbours_there_Å": "O 2.27, O 2.40, O 2.46, O 2.58, Te 2.77", "guest_moves_Å": 3.1, "film's_largest_move_Å": 0.4}, {"top_eV": 0.69, "neighbours_at_the_top_Å": "O 2.28, O 2.33, O 2.40, O 2.60, Te 2.76", "next_site_eV": 0.34, "neighbours_there_Å": "O 2.26, O 2.28, O 2.36, O 2.57, Te 2.96", "guest_moves_Å": 3.6, "film's_largest_move_Å": 0.5}], "film's_bonds_changed_at_the_end": {"broken": {"Te–O": 1}, "made": {"Te–O": 2}}, "lasting_change_in_the_film_eV": -0.07}}}, "run_times": ["further relaxations at one charge, in r²SCAN at the searches' cutoff, in our DFT code, 2 runs (103 atoms): 65 to 71 s each on one H100.", "a stretch of the search for hops, in r²SCAN at the searches' cutoff, in our DFT code, 2 runs (103 atoms): 492 to 740 s each on one H100.", "single points in r²SCAN, with the search for lower states, in our DFT code, 5 runs (102 to 103 atoms): 132 to 475 s each on 8 vCPUs (AMD EPYC 9755).", "single points in r²SCAN, then r²SCAN+rVV10, then PBEsol, with the search for lower states, in our DFT code, 6 runs (103 atoms): 127 to 184 s each on 8 vCPUs (AMD EPYC 9755).", "single points in HSE06, then DD-PBE0, with the search for lower states, in our DFT code, 6 runs (103 atoms): 15 to 20 s each on one H100.", "relaxations of the film with the guest taken out, in r²SCAN at the searches' cutoff, in our DFT code, 2 runs (102 atoms): 266 to 342 s each on 4 vCPUs (AMD EPYC 9755).", "single point with r²SCAN, then the RPA, in our DFT code, 3 runs (103 atoms): 49 to 57 s each on one H100."]}